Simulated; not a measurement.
{"formula": "Ag2InGaSe4", "space_group": "I-4", "property": "surface energy and band edges", "of": {"face": "(1 0 1)", "terminations": ["Se, with In at 0.54 Å beneath it as cut", "Ag, with Se at 0.78 Å and Ag at 1.34 Å beneath it as cut"]}, "method": {"name": "r²SCAN+rVV10 on a slab, with HSE06 for the band edges that are marked so", "program": "dft", "known_error": "In our tests on ten faces, ionisation energies were on average 0.4 eV off in HSE06 and 0.8 in r²SCAN, and up to 1.1 and 1.7 too low (MgO), and seven faces' affinities 0.3 and 0.4 eV off on average, and up to 0.9 and 1.2; the surface energy is untested."}, "notes": ["The cut breaks 7.7 Ag–Se (2.63 to 2.65 Å) and 2.6 In–Se (2.60 Å) bonds per nm², for the two new faces together.", "The slab's two sides differ, so its energy and stress are their means, and any pair of numbers is in the order of the terminations.", "The slab is bare and stoichiometric. A learned potential (PET-OMat) chose its cut and starting positions, from which r²SCAN+rVV10 relaxed it, with its middle held. A reconstruction may have been missed.", "The remaining notes are on the crystal's structure and ground state.", "r²SCAN+rVV10 puts Cu's and Ag's filled d levels too high, so such a compound's gap is typically 0.6 to 1.1 eV too narrow, and can close."], "caution": "Some of these results are doubtful; see the notes after them.", "values": {"mean_surface_energy_J_per_m2": 0.48, "ionisation_energy_eV": [5.68, 5.5], "electron_affinity_eV": [5.08, 4.89], "ionisation_energy_hse06_eV": [6.04, 5.83], "electron_affinity_hse06_eV": [4.85, 4.64], "mean_tensile_surface_stress_averaged_over_directions_N_per_m": 0.1, "outer_atoms_move_out_from_slab_middle_A": [{"Se": -0.07}, {"Ag": -1.0}]}, "structure": {"cell": {"a": 6.048, "c": 11.377}, "sites": [["Ag", "2a", 0, 0, 0], ["Ag", "2c", 0, 0.5, 0.25], ["In", "2b", 0, 0, 0.5], ["Ga", "2d", 0, 0.5, 0.75], ["Se", "8g", 0.2316, 0.2643, 0.6312]], "relaxed_in": "r²SCAN+rVV10", "starting_structure": "a calculated one from the Materials Project", "slab": {"atoms": 32, "thickness_A": 21.4, "surface_cell": {"a": 6.05, "b": 7.12, "gamma": 115.1}}}, "ground_state": {"method": "r²SCAN+rVV10", "program": "dft", "energy_above_hull_meV_per_atom": 1, "magnetic_order": "none"}, "notes_on_the_results": {"notes": ["Relaxing forms new Ag–Ag bonds of 2.88 Å.", "It moves Ag atoms by up to 1.2 Å, so the values are of a face that has rearranged, and may no longer end as it was cut.", "Another cut of this face gives 0.47 J/m², as the mean of its two sides."]}, "run_times": {"this_property": ["The learned potential PET-OMat, first guess at the structure, which DFT may not use (8 atoms): 8 s on 4 vCPUs (Intel Xeon).", "The learned potential PET-OMat, screening and relaxations of candidate slabs, 3 runs (at most 128 atoms): from 73 s (1 face) to 4.6 min (14 faces) on 16 vCPUs (Intel Xeon), summing to 7.0 min.", "r²SCAN+rVV10 single point, 21 runs: from 12 s (8 atoms, 170 k-points) to 11 min (128 atoms, 18 k-points, cell with vacuum) on 16 vCPUs (AMD EPYC), summing to 32 min.", "r²SCAN+rVV10 single point, 2 runs (8 atoms): 12 s (128 k-points) and 24 s (140 k-points) on 4 vCPUs (AMD EPYC).", "r²SCAN+rVV10 relaxation in a fixed cell, 8 runs (cell with vacuum): from 44 s (24 atoms, 16 k-points, 5 steps) to 4.5 min (64 atoms, 8 k-points, 6 steps) on 16 vCPUs (AMD EPYC), summing to 11 min.", "r²SCAN+rVV10 single point with band energies, 4 runs (cell with vacuum): from 56 s (32 atoms, 20 k-points, bands at 20 k-points) to 3.0 min (64 atoms, 10 k-points, bands at 17 k-points) on 16 vCPUs (AMD EPYC), summing to 6.6 min.", "r²SCAN+rVV10 single point with band energies, 2 runs (8 atoms, bands at 1 k-point): 11 s (75 k-points) and 12 s (5×5×5 k-mesh) on 4 vCPUs (AMD EPYC).", "HSE06 single point (8 atoms, 75 k-points): 16 s on 16 vCPUs (AMD EPYC).", "HSE06 single point, 4 runs (cell with vacuum): from 8.2 min (24 atoms, 9 k-points) to 15 min (40 atoms, 3 k-points) on 16 vCPUs (AMD EPYC), summing to 40 min.", "Together these used 26 vCPU-hours.", "These runs were for 5 cuts of its faces together."]}}